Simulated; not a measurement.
{"material": "monolayer MoTe₂ on NbSe₂", "family": "contacts to monolayer semiconductors", "design": {"channel": "MoTe2", "contact": "NbSe2", "face": null}, "system": "monolayer MoTe₂ on NbSe₂", "channel": "MoTe₂", "contact": "NbSe₂", "contact_structure": "2H", "contact_face": "(0001)", "method": "One unstrained sheet on a slab of the contact, relaxed in r²SCAN+rVV10 by our DFT code, with 0.1 eV of Gaussian smearing, from a structure that the learned potential PET-MAD had chosen and relaxed. The free sheet's HSE06 band edges, with spin–orbit shifts from r²SCAN in VASP, are placed by the electrostatic potential at the sheet's innermost atoms. The values are the cells' weighted mean.", "check_against_measurements": {"summary": "Against published spectra of 18 monolayers on clean conductors (such as those of Bruix et al.), hole barriers were 0.20 eV off (root mean square, and 0.64 at worst), and the change from one channel to another 0.13 eV off, while three monolayer transistors' electron barriers (Xing et al. and Liu et al.) were 0.16 to 0.63 eV under the calculated ones. The change from one contact to another is much less sure: in those spectra it was 0.23 eV off, no better than predicting no change (0.20), and in devices, mostly of thicker flakes that were calculated as one sheet, it was 0.34 eV off against 0.42, a gain that rests on one laboratory's series, with only 5 of 14 large calculated changes measured at half their size or more. One more measured contact gave no result, as its relaxation didn't settle. A later comparison, with one spectrum each of MoSSe, WSSe, PtTe₂, phosphorene, arsenene and PbI₂ (such as that of Sakano et al.), was worse: their hole barriers were 0.38 eV off (0.73 for phosphorene), and a change of channel 0.41 eV, against 0.73 for predicting none. Beyond those, only the dichalcogenides of Mo and W, PtSe₂, InSe and GaSe were compared. The other properties, the metallic compounds and most of the other contacts weren't.", "properties": {"electron barrier": {"bar": "missed, with an error of 0.23 eV in a change of contact in spectra, against 0.20 for predicting no change, though it met the bar in devices and, over all the spectra, for a change of channel", "least_change_taken_as_resolved": "0.45 eV"}, "hole barrier": {"bar": "missed, with an error of 0.23 eV in a change of contact in spectra, against 0.20 for predicting no change, though it met the bar in devices and, over all the spectra, for a change of channel", "least_change_taken_as_resolved": "0.45 eV"}}, "failed": {"a barrier's change between two contacts, against spectra": "an error in a change of 0.23 eV, against a bar of 0.40 and 0.20 for predicting no change, though it beat that against devices"}}, "limits": "This is an ideal, clean and static contact to an undoped sheet, unlike a metal that is evaporated straight onto one. The free sheet's edges are moved rigidly, which leaves out the contact's screening of the gap and the mixing of their states. Barriers read from transistors can be far lower. Only Fe, Co and Ni have spin, and no charge density wave is looked for. The sheet can shift one thin slab's work function by up to about 0.3 eV.", "definitions": "The electron barrier is the sheet's conduction edge less the Fermi level, and the hole barrier the Fermi level less its valence edge. The spacing is between the two facing planes of atoms. The work of separation parts the two without letting either relax.", "free_sheet": {"lattice_A": [3.539, 3.539], "ionisation_energy_eV": 5.079, "electron_affinity_eV": 3.703}, "values": {"electron_barrier_eV": 1.36, "hole_barrier_eV": 0.016, "work_function_of_slab_underside_eV": 5.796, "vacuum_level_change_on_adding_sheet_eV": -0.725, "rigid_work_of_separation_J_per_m2": 0.363, "spacing_between_outer_planes_A": 3.386}, "cells": [{"contact_thickness": "2 layers", "contact_strains": [0.021, 0.021], "area_A2": 10.85, "weight": 0.476, "values": {"electron_barrier_eV": 1.386, "hole_barrier_eV": -0.01, "work_function_of_slab_underside_eV": 5.847, "vacuum_level_change_on_adding_sheet_eV": -0.746, "rigid_work_of_separation_J_per_m2": 0.387, "spacing_between_outer_planes_A": 3.267}, "largest_force_eV_per_A": 0.01, "structure_from_learned_potential": {"cell_A": [[3.539, 0.0, 0.0], [-1.769, 3.065, 0.0], [0.0, 0.0, 30.408]], "symbols": ["Mo", "Te", "Te", "Se", "Nb", "Se", "Se", "Nb", "Se"], "positions_A": [[0.01, 2.128, 21.615], [0.012, 4.169, 23.408], [0.011, 4.171, 19.814], [0.013, 0.112, 16.601], [1.783, 1.131, 14.965], [0.01, 0.108, 13.334], [0.0, 2.043, 10.271], [1.769, 1.022, 8.644], [0.0, 2.043, 7.0]]}, "structure_after_dft": {"cell_A": [[3.539, 0.0, 0.0], [-1.769, 3.065, 0.0], [0.0, 0.0, 30.408]], "symbols": ["Mo", "Te", "Te", "Se", "Nb", "Se", "Se", "Nb", "Se"], "positions_A": [[0.009, 2.131, 21.637], [0.009, 4.174, 23.433], [0.009, 4.174, 19.842], [0.002, 0.064, 16.575], [1.772, 1.085, 14.932], [0.005, 0.062, 13.299], [0.0, 2.043, 10.28], [1.769, 1.022, 8.648], [0.0, 2.043, 6.998]]}}, {"contact_thickness": "2 layers", "contact_strains": [-0.0191, -0.0191], "area_A2": 130.14, "weight": 0.524, "values": {"electron_barrier_eV": 1.336, "hole_barrier_eV": 0.04, "work_function_of_slab_underside_eV": 5.75, "vacuum_level_change_on_adding_sheet_eV": -0.705, "rigid_work_of_separation_J_per_m2": 0.34, "spacing_between_outer_planes_A": 3.495}, "largest_force_eV_per_A": 0.039, "structure_from_learned_potential": {"cell_A": [[-0.0, 12.259, 0.0], [-10.616, -6.129, 0.0], [0.0, 0.0, 30.913]], "symbols": ["Mo", "Te", "Te", "Mo", "Te", "Te", "Mo", "Te", "Te", "Mo", "Te", "Te", "Mo", "Te", "Te", "Mo", "Te", "Te", "Mo", "Te", "Te", "Mo", "Te", "Te", "Mo", "Te", "Te", "Mo", "Te", "Te", "Mo", "Te", "Te", "Mo", "Te", "Te", "Se", "Se", "Se", "Se", "Se", "Se", "Se", "Se", "Se", "Se", "Se", "Se", "Se", "Nb", "Nb", "Nb", "Nb", "Nb", "Nb", "Nb", "Nb", "Nb", "Nb", "Nb", "Nb", "Nb", "Se", "Se", "Se", "Se", "Se", "Se", "Se", "Se", "Se", "Se", "Se", "Se", "Se", "Se", "Se", "Se", "Se", "Se", "Se", "Se", "Se", "Se", "Se", "Se", "Se", "Se", "Nb", "Nb", "Nb", "Nb", "Nb", "Nb", "Nb", "Nb", "Nb", "Nb", "Nb", "Nb", "Nb", "Se", "Se", "Se", "Se", "Se", "Se", "Se", "Se", "Se", "Se", "Se", "Se", "Se"], "positions_A": [[-18.78, -2.126, 22.119], [-18.78, -0.085, 23.905], [-18.789, -0.085, 20.309], [-15.24, -2.131, 22.116], [-15.244, -0.089, 23.905], [-15.238, -0.095, 20.306], [-17.012, 0.934, 22.105], [-17.01, 2.973, 23.899], [-17.008, 2.976, 20.301], [-18.778, 3.998, 22.107], [-18.776, 6.037, 23.908], [-18.77, 6.048, 20.315], [-13.473, 0.927, 22.115], [-13.477, 2.971, 23.908], [-13.473, 2.965, 20.316], [-15.244, 3.998, 22.109], [-15.242, 6.037, 23.908], [-15.241, 6.045, 20.308], [-17.007, 7.067, 22.116], [-17.009, 9.106, 23.911], [-17.009, 9.114, 20.315], [-9.93, 0.931, 22.121], [-9.933, 2.976, 23.912], [-9.937, 2.979, 20.332], [-11.71, 3.999, 22.121], [-11.703, 6.041, 23.91], [-11.714, 6.038, 20.314], [-13.476, 7.064, 22.118], [-13.471, 9.104, 23.911], [-13.47, 9.103, 20.311], [-9.938, 7.064, 22.112], [-9.929, 9.104, 23.905], [-9.933, 9.106, 20.306], [-11.702, 10.123, 22.117], [-11.701, 12.166, 23.911], [-11.693, 12.162, 20.32], [0.02, -0.009, 16.839], [-0.822, 3.308, 16.859], [-3.259, 0.943, 16.863], [-5.721, -1.41, 16.856], [-8.167, -3.775, 16.857], [-1.638, 6.626, 16.825], [-4.084, 4.247, 16.862], [-6.543, 1.871, 16.841], [-9.005, -0.468, 16.83], [-2.43, 9.916, 16.83], [-4.892, 7.556, 16.853], [-7.341, 5.169, 16.843], [-9.795, 2.823, 16.797], [-1.36, 1.417, 15.17], [-2.182, 4.712, 15.164], [-4.622, 2.357, 15.173], [-7.078, -0.01, 15.153], [-9.533, -2.366, 15.161], [-3.004, 8.028, 15.144], [-5.438, 5.657, 15.166], [-7.876, 3.297, 15.134], [-10.35, 0.934, 15.121], [-3.812, -0.934, 15.163], [-6.26, -3.3, 15.167], [-8.697, 6.602, 15.157], [-0.541, 10.385, 15.128], [0.006, 0.018, 13.467], [-0.823, 3.301, 13.479], [-3.265, 0.949, 13.482], [-5.715, -1.418, 13.475], [-8.164, -3.768, 13.475], [-1.651, 6.599, 13.461], [-4.086, 4.241, 13.481], [-6.52, 1.876, 13.468], [-8.983, -0.485, 13.461], [-2.458, 9.914, 13.461], [-4.91, 7.546, 13.473], [-7.34, 5.193, 13.466], [-9.795, 2.832, 13.45], [-1.906, -0.472, 10.375], [-2.722, 2.829, 10.375], [-5.172, 0.472, 10.375], [-7.622, -1.886, 10.375], [-10.072, -4.243, 10.375], [-3.539, 6.129, 10.375], [-5.989, 3.772, 10.375], [-8.439, 1.414, 10.375], [-0.272, 5.186, 10.375], [-4.355, 9.43, 10.375], [-6.805, 7.072, 10.375], [-9.255, 4.715, 10.375], [-1.089, 8.487, 10.375], [-1.361, 1.414, 8.696], [-2.178, 4.715, 8.696], [-4.628, 2.357, 8.696], [-7.078, 0.0, 8.696], [-9.528, -2.357, 8.696], [-2.994, 8.015, 8.696], [-5.444, 5.658, 8.696], [-7.894, 3.3, 8.696], [-10.344, 0.943, 8.696], [-3.811, -0.943, 8.696], [-6.261, -3.3, 8.696], [-8.711, 6.601, 8.696], [-0.544, 10.373, 8.696], [-1.906, -0.472, 7.0], [-2.722, 2.829, 7.0], [-5.172, 0.472, 7.0], [-7.622, -1.886, 7.0], [-10.072, -4.243, 7.0], [-3.539, 6.129, 7.0], [-5.989, 3.772, 7.0], [-8.439, 1.414, 7.0], [-0.272, 5.186, 7.0], [-4.355, 9.43, 7.0], [-6.805, 7.072, 7.0], [-9.255, 4.715, 7.0], [-1.089, 8.487, 7.0]]}, "structure_after_dft": {"cell_A": [[-0.0, 12.259, 0.0], [-10.616, -6.129, 0.0], [0.0, 0.0, 30.913]], "symbols": ["Mo", "Te", "Te", "Mo", "Te", "Te", "Mo", "Te", "Te", "Mo", "Te", "Te", "Mo", "Te", "Te", "Mo", "Te", "Te", "Mo", "Te", "Te", "Mo", "Te", "Te", "Mo", "Te", "Te", "Mo", "Te", "Te", "Mo", "Te", "Te", "Mo", "Te", "Te", "Se", "Se", "Se", "Se", "Se", "Se", "Se", "Se", "Se", "Se", "Se", "Se", "Se", "Nb", "Nb", "Nb", "Nb", "Nb", "Nb", "Nb", "Nb", "Nb", "Nb", "Nb", "Nb", "Nb", "Se", "Se", "Se", "Se", "Se", "Se", "Se", "Se", "Se", "Se", "Se", "Se", "Se", "Se", "Se", "Se", "Se", "Se", "Se", "Se", "Se", "Se", "Se", "Se", "Se", "Se", "Nb", "Nb", "Nb", "Nb", "Nb", "Nb", "Nb", "Nb", "Nb", "Nb", "Nb", "Nb", "Nb", "Se", "Se", "Se", "Se", "Se", "Se", "Se", "Se", "Se", "Se", "Se", "Se", "Se"], "positions_A": [[-18.778, -2.122, 22.107], [-18.783, -0.08, 23.897], [-18.794, -0.08, 20.308], [-15.235, -2.132, 22.107], [-15.244, -0.089, 23.898], [-15.238, -0.099, 20.305], [-17.011, 0.933, 22.095], [-17.011, 2.973, 23.894], [-17.009, 2.974, 20.296], [-18.775, 3.995, 22.097], [-18.771, 6.038, 23.899], [-18.764, 6.05, 20.315], [-13.47, 0.92, 22.105], [-13.481, 2.968, 23.899], [-13.479, 2.959, 20.314], [-15.248, 3.996, 22.099], [-15.244, 6.037, 23.901], [-15.242, 6.046, 20.305], [-17.004, 7.072, 22.106], [-17.01, 9.113, 23.903], [-17.007, 9.122, 20.311], [-9.927, 0.928, 22.11], [-9.935, 2.978, 23.9], [-9.939, 2.98, 20.331], [-11.716, 3.997, 22.11], [-11.71, 6.04, 23.903], [-11.723, 6.037, 20.312], [-13.479, 7.063, 22.108], [-13.471, 9.103, 23.905], [-13.47, 9.1, 20.304], [-9.944, 7.062, 22.103], [-9.927, 9.103, 23.898], [-9.932, 9.103, 20.304], [-11.7, 10.115, 22.107], [-11.698, 12.162, 23.902], [-11.689, 12.154, 20.318], [0.04, 0.012, 16.794], [-0.809, 3.339, 16.834], [-3.247, 0.924, 16.82], [-5.725, -1.443, 16.871], [-8.151, -3.769, 16.879], [-1.653, 6.63, 16.762], [-4.118, 4.256, 16.843], [-6.547, 1.85, 16.79], [-9.0, -0.479, 16.787], [-2.425, 9.914, 16.777], [-4.912, 7.562, 16.873], [-7.347, 5.178, 16.828], [-9.786, 2.821, 16.74], [-1.346, 1.466, 15.151], [-2.23, 4.679, 15.143], [-4.6, 2.366, 15.155], [-7.041, -0.074, 15.13], [-9.473, -2.426, 15.136], [-3.097, 8.026, 15.121], [-5.456, 5.724, 15.144], [-7.836, 3.347, 15.111], [-10.342, 0.908, 15.093], [-3.896, -0.967, 15.141], [-6.27, -3.322, 15.139], [-8.645, 6.664, 15.132], [-0.536, 10.409, 15.102], [0.024, 0.035, 13.46], [-0.811, 3.329, 13.459], [-3.251, 0.931, 13.487], [-5.717, -1.443, 13.411], [-8.151, -3.764, 13.402], [-1.663, 6.604, 13.463], [-4.116, 4.248, 13.46], [-6.524, 1.857, 13.471], [-8.976, -0.492, 13.443], [-2.45, 9.91, 13.457], [-4.922, 7.549, 13.403], [-7.342, 5.198, 13.43], [-9.784, 2.83, 13.44], [-1.906, -0.472, 10.405], [-2.722, 2.829, 10.405], [-5.172, 0.472, 10.405], [-7.622, -1.886, 10.405], [-10.072, -4.243, 10.405], [-3.539, 6.129, 10.405], [-5.989, 3.772, 10.405], [-8.439, 1.414, 10.405], [-0.272, 5.186, 10.405], [-4.355, 9.43, 10.405], [-6.805, 7.072, 10.405], [-9.255, 4.715, 10.405], [-1.089, 8.487, 10.405], [-1.361, 1.414, 8.729], [-2.178, 4.715, 8.729], [-4.628, 2.357, 8.729], [-7.078, 0.0, 8.729], [-9.528, -2.357, 8.729], [-2.994, 8.015, 8.729], [-5.444, 5.658, 8.729], [-7.894, 3.3, 8.729], [-10.344, 0.943, 8.729], [-3.811, -0.943, 8.729], [-6.261, -3.3, 8.729], [-8.711, 6.601, 8.729], [-0.544, 10.373, 8.729], [-1.906, -0.472, 7.033], [-2.722, 2.829, 7.033], [-5.172, 0.472, 7.033], [-7.622, -1.886, 7.033], [-10.072, -4.243, 7.033], [-3.539, 6.129, 7.033], [-5.989, 3.772, 7.033], [-8.439, 1.414, 7.033], [-0.272, 5.186, 7.033], [-4.355, 9.43, 7.033], [-6.805, 7.072, 7.033], [-9.255, 4.715, 7.033], [-1.089, 8.487, 7.033]]}}], "notes_on_the_results": {"notes": ["in the second cell, the contact's top layer has distorted, by up to 0.10 Å, as in a charge density wave that fits this cell or by the sheet's pull, while the slab's bottom was held flat, so the barriers and the step in the vacuum level include any change that this makes in the contact", "in the slab's own method the sheet's valence edge lies at −0.01 eV from the Fermi level, so with 0.1 eV of smearing holes enter that band and hold the Fermi level there; the hole barrier uses HSE06's edge with its spin–orbit shift, which lies at +0.00 eV from that one"]}, "run_times": ["starting structure from the learned potential PET-MAD, 2 runs (9 to 114 atoms): 23 to 37 s each on 16 vCPUs (Intel Xeon).", "r²SCAN+rVV10 relaxation in our DFT code (9 atoms): 43 s on 16 vCPUs (AMD EPYC).", "r²SCAN+rVV10 single point in our DFT code (9 atoms): 25 s on 16 vCPUs (AMD EPYC).", "r²SCAN+rVV10 single points on the whole and its two parts in our DFT code (9 atoms): 49 s on 16 vCPUs (AMD EPYC).", "r²SCAN+rVV10 relaxation in our DFT code (114 atoms): 2,443 s on 60 vCPUs (AMD EPYC).", "r²SCAN+rVV10 single point in our DFT code (114 atoms): 280 s on 60 vCPUs (AMD EPYC).", "r²SCAN+rVV10 single points on the whole and its two parts in our DFT code (114 atoms): 198 s on 60 vCPUs (AMD EPYC)."]}